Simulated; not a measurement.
{"formula": "ZrTiO4", "space_group": "P1", "property": "orbital make-up of the electronic states", "method": {"name": "r²SCAN, with Löwdin's projections of the states", "program": "our DFT code", "known_error": "In our tests on 61 crystals, our DFT code and VASP agreed within 0.05 eV on a centre and 1 point on a share nine times in ten, but another choice of orbitals often changes a share by 10 to 60% of itself, and typically moves a centre by 0.1 eV, or by 0.3 for an early metal's d and 0.7 for a metal's p."}, "notes": ["Our DFT code projects the states on free atoms' orbitals, made orthogonal by Löwdin's method, and our own script averages over energy, so counts and shares are approximate.", "A shell's centre is the mean energy of the middle 80% of its filled states, over all its element's atoms, and its marks are the means around their 10% and 90% points. Its count includes its share of the bonds, so a formally empty shell has one too.", "What a shell has below the lowest energy that is counted, as in the 2s bands of N, O and F, is left out, so its count can be short.", "Energies are from the valence-band top, and states are counted down to −12 eV. A shell may have gaps between its marks, so its centre is a mean and needn't be a level. Weight in a distant band can pull a mark far out, and the centre too.", "The shares of the highest filled and the lowest empty state are means over any states that are degenerate with them. Those within 0.3 eV can differ, since a flatter band nearby can outweigh that state.", "The rest of the states lies in shells that aren't named, such as most elements' outer s, or in no orbital, as between the atoms. Most metals' empty p shells aren't projected on, so their neighbours' counts and shares take in part of that weight.", "The remaining notes are on the crystal's structure and ground state.", "In a wide-gap oxide of Ti, V, Nb, Ta, Mo or W, the gap in r²SCAN is typically 0 to 15% below the measured edge of absorption, by our tests."], "caution": "The crystal's structure or ground state is in some doubt; see the notes after the results.", "structure": {"cell": {"a": 4.911, "b": 5.388, "c": 10.003, "alpha": 94.71, "beta": 92.35, "gamma": 91.24}, "sites": [["Zr", "1a", 0, 0, 0], ["Zr", "1a", 0.0196, 0.0174, 0.5008], ["Zr", "1a", 0.4355, 0.5022, 0.0041], ["Zr", "1a", 0.9476, 0.577, 0.7198], ["Ti", "1a", -0.0239, 0.5894, 0.2366], ["Ti", "1a", 0.4733, 0.4774, 0.4781], ["Ti", "1a", 0.4938, 0.1166, 0.7422], ["Ti", "1a", 0.521, 0.0763, 0.2339], ["O", "1a", 0.177, 0.6934, 0.8918], ["O", "1a", 0.2146, 0.665, 0.3951], ["O", "1a", 0.2295, 0.8801, 0.6532], ["O", "1a", 0.177, 0.332, 0.1395], ["O", "1a", 0.2722, 0.8297, 0.145], ["O", "1a", 0.2344, 0.1976, 0.8783], ["O", "1a", 0.237, 0.3633, 0.6153], ["O", "1a", 0.3112, 0.1639, 0.3842], ["O", "1a", 0.6568, 0.1757, 0.0735], ["O", "1a", 0.6657, 0.4201, 0.8334], ["O", "1a", 0.7238, 0.2316, 0.594], ["O", "1a", 0.7102, 0.4109, 0.3192], ["O", "1a", 0.7397, 0.9183, 0.8191], ["O", "1a", 0.7392, 0.7098, 0.5561], ["O", "1a", 0.7993, 0.9163, 0.3145], ["O", "1a", 0.7855, 0.6845, 0.081]], "relaxed_in": "r²SCAN", "starting_structure": "a calculated one from the Materials Project"}, "values": {"filled_shells": {"Zr 4d": {"electrons_per_atom": 1.7, "centre_eV": -3.26, "lower_mark_eV": -4.5, "upper_mark_eV": -1.2}, "Ti 3d": {"electrons_per_atom": 1.9, "centre_eV": -3.18, "lower_mark_eV": -4.5, "upper_mark_eV": -1.2}, "O 2p": {"electrons_per_atom": 4.9, "centre_eV": -2.33, "lower_mark_eV": -4.3, "upper_mark_eV": -0.6}}, "shares_within_0.3_eV_of_the_valence_band_top_percent": {"O 2p": 95, "Ti 3d": 2, "Zr 4d": 2, "the rest": 2}, "shares_within_0.3_eV_of_the_conduction_band_bottom_percent": {"Ti 3d": 86, "O 2p": 7, "Zr 4d": 4, "the rest": 2}, "shares_of_the_highest_filled_state_percent": {"O 2p": 97, "Zr 4d": 1, "Ti 3d": 1, "the rest": 1}, "shares_of_the_lowest_empty_state_percent": {"Ti 3d": 90, "O 2p": 6, "Zr 4d": 3, "the rest": 1}}, "ground_state": {"method": "r²SCAN", "program": "our DFT code", "energy_above_hull_meV_per_atom": 21, "magnetic_order": "none"}, "notes_on_the_results": {"notes": ["The remaining notes are on the crystal's structure and ground state.", "The crystal's relaxation moved far from the starting structure.", "Another structure of this formula, one from Alexandria in space group P2/c, lies 17 meV per atom below the crystal."]}, "run_times": {"this_property": ["Our DFT code, r²SCAN single point with density of states (24 atoms, 75 k-points, 792-point k-mesh for the density of states): 2.6 min on 16 vCPUs (AMD EPYC)."]}}